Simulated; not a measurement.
{"formula": "Ga3AlSb4", "space_group": "P-43m", "property": "point defect", "of": {"defect": "Ga vacancy"}, "method": {"name": "HSE06 supercell at one k-point, with the atoms held where r²SCAN+rVV10 left them after a search in PBEsol, and corrected for its size", "program": "VASP 6.6.1, with our DFT code for the band gap and the permittivities, and pydefect 0.10.1 for the correction", "known_error": "This sort of defect wasn't checked systematically, but donors' levels deeper than 0.1 eV were 0.3 eV from measured ones on average, and anion vacancies' 0.5 eV."}, "notes": ["Charges from +3 to −3 were calculated, in a supercell of 48 atoms whose images lie 10.6 Å apart. There, at one mean-value k-point, away from Γ, VASP relaxed 38 defect structures with PBEsol, and then, with r²SCAN+rVV10, the best at each charge that the defect held. A relaxation stops, often at its first step in the second functional, once it is predicted to gain under 4 meV more in the first or 8 meV in the second, and that gain is counted. One that runs out of steps may have up to 50 meV left. The size correction (after Kumagai and Oba) uses a static permittivity of 14.8.", "At a charge of −1 or above, the vacancy's holes can bond the anions around it in many ways. So further starting structures brought those anions together, or moved one towards the empty site. The most promising new structures, if any, were also relaxed in r²SCAN+rVV10, and count where it finds them clearly lower. A still lower one isn't ruled out.", "The remaining notes are on the crystal's structure and ground state.", "Without spin–orbit coupling, a narrow gap in r²SCAN+rVV10 of a compound of Sb, Te, Hg or Tl can be too wide as well as too narrow.", "With spin–orbit coupling a gap in r²SCAN+rVV10 is usually too narrow, so it needn't be nearer the real one than the gap without."], "caution": "Some of these results are doubtful; see the notes after them.", "structure": {"cell": {"a": 6.119}, "sites": [["Ga", "3c", 0, 0.5, 0.5], ["Al", "1a", 0, 0, 0], ["Sb", "4e", 0.2507, 0.2507, 0.2507]], "relaxed_in": "r²SCAN+rVV10", "starting_structure": "an ordered model of a disordered alloy, made by putting other elements into a structure from the Materials Project or the Crystallography Open Database and relaxing it with the learned potential PET-OMat"}, "values": {"host_band_gap_eV": 1.06, "stable_charges": [1, -1, -2, -3], "transition_levels": [{"charges": "+1/-1", "above_valence_band_eV": 0.2, "below_conduction_band_eV": 0.86}, {"charges": "-1/-2", "above_valence_band_eV": 0.38, "below_conduction_band_eV": 0.69}, {"charges": "-2/-3", "above_valence_band_eV": 0.53, "below_conduction_band_eV": 0.54}]}, "ground_state": {"method": "r²SCAN+rVV10", "program": "our DFT code", "energy_above_hull_meV_per_atom": 2, "magnetic_order": "none"}, "notes_on_the_results": {"notes": ["VASP then ran HSE06 on eight of the defect's structures and on the perfect cell, with the atoms held. Those are the states that were stable in r²SCAN or might become so, and the hybrid hasn't tested any other charge. The valence-band top is the perfect cell's highest level, moved by r²SCAN's step from its k-point to the true top, and the gap of 1.1 eV is HSE06's by our DFT code. These values leave out spin–orbit coupling, which narrows the ground state's gap by 0.22 eV.", "A hybrid can put a charge's structures and spins in another order than r²SCAN+rVV10 does, and tends to favour bonds between anions. So any other one that r²SCAN+rVV10 had relaxed was to be repeated too, if by r²SCAN+rVV10's differences of energy it would come within 0.2 eV of being stable in HSE06, or within 0.8 eV where it has more such bonds than r²SCAN+rVV10's choice. That added one run, at a charge of 0, but that changes none of the stable states.", "As the Fermi level rises through the gap, the defect's charge goes from +1 to −1, then −2, then −3. (+1/−1) lies 0.20 eV above the valence-band top and 0.86 eV below the conduction-band bottom. It takes more than one electron at once (negative U), and there the charge 0 lies 0.13 eV higher. (−1/−2) lies 0.38 eV above the valence-band top and 0.69 eV below the conduction-band bottom. (−2/−3) lies 0.53 eV above the valence-band top and 0.54 eV below the conduction-band bottom.", "Counting from the valence-band top, the study from r²SCAN+rVV10's energies, in the same gap, has (0/−1) not settled; (−1/−2) at 0.31 eV; (−2/−3) at 0.49 eV.", "At a charge of −3, its 4 nearest Sb (at first 2.65 Å away) move about 0.3 Å inwards. At a charge of −2, with one unpaired electron and 62% of the atoms' spin on four Sb, its 4 nearest Sb (at first 2.65 Å away) move about 0.25 Å inwards. At a charge of −1, with two unpaired electrons and 56% of the atoms' spin on three Sb, its 4 nearest Sb (at first 2.65 Å away) move about 0.25 Å inwards. At a charge of +1, one Sb atom nearby moves 2.3 Å, into the empty site, and then has 3 Sb at 2.86 to 2.89 Å.", "Each charge's spin was chosen at a k-point that splits degenerate levels, and in PBEsol unless another came close there, so a higher one may be the true one. At a charge of +1 it has in effect become Sb on Ga's site beside a vacancy of Sb. No barrier to that change was calculated, so a plain vacancy may persist, with other levels. Only the nearest neighbours are listed, so longer bonds may be left out.", "The charge −2 is stable by only 0.08 eV, which is within this method's error, so it may not be stable at all."]}, "run_times": {"this_property": ["Our DFT code, r²SCAN single point, 2 runs (8 atoms): 6 s (54 k-points) and 10 s (256 k-points) on 4 vCPUs (AMD EPYC).", "Our DFT code, r²SCAN single point with band energies, 3 runs (8 atoms, 5×5×5 k-mesh): from 6 s (bands at 4 k-points) to 12 s (bands at 36 k-points) on 4 vCPUs (AMD EPYC), summing to 27 s.", "Our DFT code, HSE06 single point with band energies (8 atoms, 5×5×5 k-mesh, bands at 2 k-points): 44 s on 16 vCPUs (AMD EPYC).", "Our DFT code, r²SCAN DFPT Γ-point phonons, permittivity and Born charges with their ground state (8 atoms, 256 k-points, further k-points of its own for the field's response): 49 s on 16 vCPUs (AMD EPYC).", "pydefect, finite-size charge corrections, 49 runs: 2 to 3 s each on 4 vCPUs, summing to 1.8 min.", "Its runs, timed or not, include those on the perfect crystal, and the semilocal search for the defect's structures."]}}